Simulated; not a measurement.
{"formula": "CuAsSe", "space_group": "Pnma", "property": "electric field gradients and quadrupole couplings", "method": {"name": "r²SCAN", "program": "dft", "known_error": "In our tests on 74 crystals, 83 quadrupole couplings of various elements lay typically 10% from the measured ones, and within 25% four times in five, though small ones can be far off."}, "notes": ["The gradients are for atoms at rest. Vzz is the tensor's principal value of largest size. A coupling is the size of eQVzz/h, for the isotope's tabulated quadrupole moment Q (Stone, IAEA, INDC(NDS)-0833, 2021).", "The remaining notes are on the crystal's structure and ground state.", "r²SCAN puts Cu's and Ag's filled d levels too high, so such a compound's gap is typically 0.6 to 1.1 eV too narrow, and can close."], "caution": "Some of these results are doubtful; see the notes after them.", "values": {"sites": {"Cu": {"Vzz_1e21_V_per_m2": 2.85, "asymmetry": 0.49, "Vzz_axis": "at 25° to its shortest bond (to As)", "isotope": "63Cu", "quadrupole_coupling_size_MHz": 15.1, "highest_NQR_line_MHz": 7.87}, "As": {"Vzz_1e21_V_per_m2": -17.5, "asymmetry": 0.28, "isotope": "75As", "quadrupole_coupling_size_MHz": 132, "highest_NQR_line_MHz": 66.8}, "Se": {"Vzz_1e21_V_per_m2": 35.0, "asymmetry": 0.13}}}, "structure": {"cell": {"a": 11.752, "b": 3.922, "c": 5.579}, "sites": [["Cu", "4c", 0.1681, 0.25, 0.0874], ["As", "4c", 0.0154, 0.25, 0.3589], ["Se", "4c", 0.3328, 0.25, 0.3414]], "relaxed_in": "r²SCAN", "starting_structure": "a calculated one from the Materials Project"}, "ground_state": {"method": "r²SCAN", "program": "dft", "energy_above_hull_meV_per_atom": 0, "magnetic_order": "none"}, "notes_on_the_results": {"notes": ["By Löwdin's projections, Cu's d orbitals hold 9.77 electrons, and dxy + dx²−y² − (dxz + dyz)/2 − dz² is +0.03, with z along the axis of Vzz. These counts move charge from anions to cations, so they compare only between sites with like neighbours, and to about 0.03 electron. A positive imbalance makes Vzz more positive, but uneven p orbitals, which aren't counted, often outweigh it.", "At As and Se, a coarser mesh of k-points may change the gradient by up to a quarter, or by 0.04 × 10²¹ V/m² where it is small."]}, "run_times": {"this_property": ["r²SCAN single point with electric field gradients (12 atoms, 704 k-points): 27 s on 16 vCPUs (AMD EPYC).", "r²SCAN single point with electric field gradients (12 atoms, 324 k-points): 34 s on 4 vCPUs (AMD EPYC).", "r²SCAN single point (12 atoms, 324 k-points): 52 s on 4 vCPUs (AMD EPYC).", "Together these used 13 vCPU-minutes."]}}